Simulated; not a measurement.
{"formula": "K2InTe2", "space_group": "Cmc2_1", "property": "plasma frequency and Fermi velocity", "method": {"name": "r²SCAN+rVV10", "program": "The DFT code and BoltzTraP2 26.3.1", "known_error": "In our tests on 28 metals, its plasma frequencies missed the measured ones by 13% in the median and were mostly too high, most of all in the magnets Fe and FeSn, at 1.7 and 2.6 times the measured."}, "notes": ["BoltzTraP2 interpolated the bands from 268 irreducible k-points. The sums over the Fermi surface are at 300 K, without spin–orbit coupling. The plasma frequency is Drude's, unscreened. All electrons are taken to have one mean free path λ, which isn't calculated. Correlations that make electrons heavier are left out."], "caution": "Some of these results are doubtful; see the notes after them.", "values": {"plasma_frequency_eV": 2.73, "rms_fermi_velocity_1e5_m_per_s": 9.87, "resistivity_times_mean_free_path_1e-16_ohm_m2": 64.9, "lowest_plasma_frequency_eV": 0.2, "highest_plasma_frequency_eV": 4.71, "resistivity_times_mean_free_path_along_best_axis_1e-16_ohm_m2": 21.8, "resistivity_times_mean_free_path_along_worst_axis_1e-16_ohm_m2": null}, "structure": {"cell": {"a": 5.506, "b": 18.057, "c": 7.459}, "sites": [["K", "4a", 0, 0.014, 0], ["K", "4a", 0, 0.1999, 0.2428], ["In", "4a", 0, 0.3999, 0.1654], ["Te", "4a", 0, 0.1607, 0.7196], ["Te", "4a", 0, 0.4385, 0.7721]], "relaxed_in": "r²SCAN+rVV10", "starting_structure": "a calculated one from the Alexandria database"}, "ground_state": {"method": "r²SCAN+rVV10", "program": "dft", "energy_above_hull_meV_per_atom": 64, "magnetic_order": "none"}, "notes_on_the_results": {"notes": ["The plasma frequency is 4.71 eV along a, 0.36 along c and 0.20 along b, with a root mean square of 2.73. On their own k-mesh, these sums have 0.11 states per eV and atom at the Fermi level.", "The resistivity times λ is 21.8 × 10⁻¹⁶ Ω m² along a, 3700 along c and 13000 along b, with a harmonic mean of 64.9. A product of over 999 isn't given as a value, since it is only rough, and the k-mesh's noise can make it far too low.", "A plasma frequency under 0.2 eV may be mostly the k-mesh's noise.", "Its free electrons move almost only along one direction. Such a metal often opens a gap by a Peierls distortion, which needs a larger cell or less symmetry than the relaxation allows."]}, "run_times": {"this_property": ["r²SCAN+rVV10 single point with band energies, 5 runs (10 atoms, 144 k-points): from 7 s (bands at 42 k-points) to 93 s (bands at 320 k-points) on 16 vCPUs, summing to 3.5 min.", "BoltzTraP2, band interpolation and Boltzmann transport, 3 runs (10 atoms, 2 bands): from 3 s (42 irreducible k-points) to 3 s (268 irreducible k-points) on 4 vCPUs (AMD EPYC), summing to 9 s.", "Together these used 56 vCPU-minutes."]}}